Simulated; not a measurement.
{"molecule": "Al(OMe)2", "what": "The cross section and rate for the ionisation of dimethoxoaluminium by electrons, with its polarisability, in the gas", "formula": "C2H6AlO2", "ligands": {"OMe": "methoxo"}, "about": "Each species is calculated as one molecule in vacuum, in its lowest form found. Molecules are chosen to fill series, and some have never been made.", "series": ["The ions of M(OMe)2, in the gas", "The ions of Al(OMe)X, in the gas", "The ions of AlX2, in the gas", "The ions of AlH₂₋ₙ(OMe)ₙ, in the gas", "The ions of AlMe₂₋ₙ(OMe)ₙ, in the gas", "The ions of AlCl₂₋ₙ(OMe)ₙ, in the gas", "The ions of Al(OMe)ₙ, in the gas"], "method": {"structure": "The lowest form found of the neutral, a doublet, from starts that the learned potential OrbMol-v2 proposed. It was relaxed in ωB97X-D3(BJ), in PySCF.", "cross_section": "The binary-encounter-Bethe (BEB) model of Kim and Rudd (Phys. Rev. A 50, 3954), a formula with no fitted constant, on the binding and kinetic energies of Hartree–Fock orbitals from PySCF 2.15.1. Those are in def2-TZVP. The level with the largest share (96%) of the orbital that ωB97X-D3(BJ)'s ion lacks is moved to ωB97M-V's vertical ionisation energy, as is any that lies above that, and the others keep Hartree–Fock's energies, which are often too deep. The rates depend strongly on those levels, so they're rougher than the peak. It's the total over all the ions that a collision gives, but leaves out excitation followed by autoionisation. Orbitals of like energies are listed together. Atoms beyond Ne have that basis uncontracted, and SBKJC core potentials, after Huo and Kim (Chem. Phys. Lett. 319, 576). Ionisation from those cores is left out.", "on_G₀W₀'s_levels": "The same sum, on ωB97X-D3(BJ)'s orbitals in that basis, with their binding energies from PySCF's G₀W₀ (density-fitted, by analytic continuation), and with no level moved. Each estimates a band of the photoelectron spectrum, without spin–orbit coupling, though beyond about 20 eV a real band often breaks up into satellites. Levels that DFT puts deeper than 40 eV only keep DFT's energies, and are marked so. A level's make-up is Löwdin's, in the free atoms' orbitals. Each spin has levels of its own, which only roughly stand for the ion's multiplets.", "dipole_and_polarisability": "ωB97M-V without its VV10 term, in PySCF, with all electrons in x2c-TZVPPall and diffuse functions. The polarisability is the electronic part alone, from the dipole in small static fields."}, "checks_against_measurements": ["On 13 measured peak cross sections of main-group molecules (etchants, CO2 and halides of Si, Ga, Ge and Sn), BEB on Hartree–Fock's levels is off by a mean of 1.54 Å² (20.6%), and it misses the limits that were set beforehand (20% in values, 50% in their differences, and 85% of those with the right sign). Its mean signed error is -9.8%, and its largest is 3.71 Å². Its differences between related molecules are 38% off, and 10 of the 11 that are clearly not zero have the right sign. On those 13, BEB on G₀W₀'s levels is off by 22.7%, and misses the limits too. On 7 more (alcohols, oxides of nitrogen and C2H2), which are too few to judge, the two are off by 12.5% and 20.6%, or 16.1% and 19.5% with a rough value for SiMe4.", "The rates, and the cross sections away from the peak, aren't checked.", "On 240 measured photoelectron bands up to 20 eV, of 50 small closed-shell molecules with no metal (matched in order), G₀W₀ is off by a mean of 0.24 eV (1.6%) and at most 1.0 eV, which passes the limit of 3% that was set beforehand. On 58 measured first bands of closed shells, many with heavy atoms, G₀W₀ is off by a mean of 0.15 eV (1.3%) and at most 0.5 eV, which passes the limit of 3% that was set beforehand. Radicals' aren't checked.", "On 16 measured polarisabilities (of hydrides, halides, three metallocenes and OsO4), ωB97M-V is off by a mean of 0.31 Å³ (3.6%), which passes the limit of 6% that was set beforehand, as do its trends. It had no case like this one, so this counts as unchecked."], "vertical_ionisation_energy_eV": {"ωB97M-V": 7.96, "PBE0-D3(BJ)": 8.16, "r²SCAN-D4": 8.15, "B2GP-PLYP-D3(BJ)": 8.03, "CCSD(T)": 8.04}, "Hartree–Fock_orbitals_[binding_eV,kinetic_eV,electrons]": [[8.7, 16.9, 1, "moved to the ionisation energy"], [11.7, 52.2, 2], [12.2, 49.2, 5], [12.7, 47.3, 1], [16.1, 39.5, 2], [16.4, 45.6, 2], [16.6, 34.0, 4], [17.1, 38.9, 2], [17.8, 41.7, 2], [24.7, 41.8, 4], [35.7, 69.7, 4], [306.6, 436.0, 4], [558.6, 794.4, 4]], "BEB_cross_section_Å²": {"8 eV": 0.00612, "10 eV": 0.339, "12 eV": 0.655, "15 eV": 1.71, "20 eV": 3.89, "30 eV": 7.42, "50 eV": 10.5, "70 eV": 11.3, "100 eV": 11.1, "200 eV": 9.01, "500 eV": 5.38, "1000 eV": 3.29}, "its_peak": {"eV": 78, "Å²": 11.3}, "BEB_rate_coefficient_for_Maxwellian_electrons_m³_per_s": {"kT = 2 eV": {"value": 4.2e-16, "with_the_methods'_highest_and_lowest_ionisation_energies": [3.8e-16, 4.2e-16]}, "kT = 3 eV": {"value": 2.7e-15, "with_the_methods'_highest_and_lowest_ionisation_energies": [2.5e-15, 2.7e-15]}, "kT = 5 eV": {"value": 1.5e-14, "with_the_methods'_highest_and_lowest_ionisation_energies": [1.5e-14, 1.5e-14]}, "kT = 10 eV": {"value": 7.6e-14, "with_the_methods'_highest_and_lowest_ionisation_energies": [7.5e-14, 7.6e-14]}}, "on_G₀W₀'s_levels": {"G₀W₀_levels_[binding_eV,kinetic_eV,electrons,make-up]": [[8.4, 20.5, 1, "48% Al 3s, 29% Al 3p"], [10.6, 55.2, 2, "75% O 2p"], [11.1, 51.6, 5, "65% O 2p"], [11.5, 49.2, 1, "58% O 2p"], [15.1, 37.3, 2, "44% C 2p, 28% O 2p"], [15.3, 44.6, 2, "46% O 2p, 32% C 2p"], [15.5, 32.5, 4, "49% C 2p, 24% H 1s"], [15.8, 38.7, 1, "39% C 2p, 37% O 2p"], [15.9, 41.0, 1, "42% O 2p, 36% C 2p"], [16.5, 42.1, 2, "48% O 2p, 26% C 2p"], [22.2, 43.8, 4, "37% C 2s, 32% H 1s"], [30.4, 69.8, 4, "66% O 2s"], [280.6, 435.6, 4, "99% C 1s", "DFT's"], [522.3, 793.8, 4, "100% O 1s", "DFT's"]], "BEB_cross_section_Å²": {"10 eV": 0.212, "12 eV": 0.752, "15 eV": 1.99, "20 eV": 4.68, "30 eV": 8.59, "50 eV": 11.9, "70 eV": 12.7, "100 eV": 12.4, "200 eV": 9.99, "500 eV": 5.93, "1000 eV": 3.61}, "its_peak": {"eV": 76, "Å²": 12.7}, "BEB_rate_coefficient_for_Maxwellian_electrons_m³_per_s": {"kT = 2 eV": 4.1e-16, "kT = 3 eV": 2.9e-15, "kT = 5 eV": 1.8e-14, "kT = 10 eV": 8.8e-14}, "agreement": "Its first level, at 8.40 eV, is 6% above ωB97M-V's vertical ionisation energy. Its peak is 12% above that on Hartree–Fock's levels, and its rate at kT = 3 eV is 10% above theirs."}, "in_ωB97M-V": {"dipole_moment_D": 1.16, "mean_polarisability_Å³": 10.2}, "atoms_in_ωB97X-D3(BJ)_Å": "Al 0.000 0.000 0.000; C 2.629 -1.180 -0.252; O 1.580 -0.290 -0.542; H 2.369 -1.883 0.548; H 2.884 -1.757 -1.146; H 3.516 -0.619 0.060; C -0.543 2.167 -1.756; O -0.870 1.252 -0.732; H 0.474 2.012 -2.135; H -1.246 2.057 -2.587; H -0.619 3.190 -1.374", "run_times": ["ωB97X-D3(BJ) relaxations of a neutral species, with its vibrations, and its single points in four functionals and with spin–orbit coupling, and its ions at that structure, its Hartree–Fock orbitals and its dipole in small fields, in PySCF (11 atoms): 760 s on 4 vCPUs (AMD EPYC).", "ωB97X-D3(BJ) single points of a neutral and its cation, with the neutral's Hartree–Fock orbitals and G0W0 levels, in PySCF (11 atoms): 87 s on 4 vCPUs (Intel Xeon)."]}